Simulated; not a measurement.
{"formula": "Ba2Ru4Ge3As", "space_group": "Amm2", "property": "Bader charges", "method": {"name": "r²SCAN, with Bader's analysis of the density", "program": "our DFT code", "known_error": "In our tests on over 100 crystals, our DFT code's and VASP's mean charges of an element differed by 0.01 e in the median, and by about 0.3 e at most, in perchlorates, where our DFT code's match a calculation with all the electrons."}, "notes": ["Sites are numbered by element in the order of the structure's list, and are given only where an element's atoms differ by 0.05 e or more.", "A Bader charge is not an oxidation state: in a salt it's usually smaller, and in an alloy it also counts how the atoms share the space.", "Our own script averages the atoms' charges, and gives any maximum of the density on a bond between two like atoms of a non-metal or metalloid to those atoms.", "Electrons between the atoms, as in an electride, count as an atom's unless the density has a maximum there."], "structure": {"cell": {"a": 6.119, "b": 6.128, "c": 11.303}, "sites": [["Ba", "2a", 0, 0, 0], ["Ba", "2b", 0.5, 0, 0.5028], ["Ru", "8f", 0.251, 0.2448, 0.2499], ["Ge", "2a", 0, 0, 0.3517], ["Ge", "2a", 0, 0, 0.6578], ["Ge", "2b", 0.5, 0, 0.8408], ["As", "2b", 0.5, 0, 0.1512]], "relaxed_in": "r²SCAN", "starting_structure": "a calculated one, made by putting other elements into a structure from the Materials Project or the Crystallography Open Database and relaxing it with the learned potential PET-OMat"}, "values": {"mean_charges_e": {"Ba": 1.3, "Ru": -0.41, "Ge": -0.17, "As": -0.46}, "charges_of_unlike_sites_e": {"Ge1": -0.2, "Ge2": -0.16, "Ge3": -0.13}, "mean_basin_volumes_Å3": {"Ba": 25.7, "Ru": 19.7, "Ge": 20.1, "As": 21.5}}, "ground_state": {"method": "r²SCAN", "program": "our DFT code", "energy_above_hull_meV_per_atom": 19, "magnetic_order": "none"}, "run_times": {"this_property": ["Our DFT code, r²SCAN single point with Bader charges (10 atoms, 448 k-points): 55 s on 4 vCPUs (AMD EPYC)."]}}